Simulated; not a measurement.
{"series": "A free film of antipolar orthorhombic (Pbca) ZrO2 with (001) faces, 6 layers of cations thick, bare", "what_changes": "the strain", "about": "These values are gathered from the members' own records, and the series may have further members that aren't given here. A pair of members is compared in the methods that have both. The methods disagree on it if two put it in opposite orders, each by more than any stated margin, and it's otherwise too close to tell if one is within that margin. Signs are counted likewise. A percentage is null where the mean size is within the margin. Agreement between methods doesn't show that they're right.", "quantities": [{"quantity": "the mean surface energy of its two faces, in J/m²", "methods_and_checks": ["Single points, in VASP unless another code is named, on r²SCAN+rVV10 structures that the learned potential PET-MAD searched, at 0 K with static nuclei. One-shot HSE06 is HSE06's energy and levels on r²SCAN+rVV10's orbitals, without self-consistency. r²SCAN+rVV10's bare surface energies, as means over Wulff shapes, against 17 measured on oxides, nearly all by calorimetry on powders: 28% off on average (our mark is 25%), and 7 are too large in size; the changes between them are 79% off (mark 50%), and 37 of 49 go the right way. This missed our marks. The measurements disagree too: monoclinic ZrO2 has 3.45 J/m² by its heat of solution (Radha et al., 2009), and 1.93 by that of adsorbing water (Drazin and Castro, 2015). r²SCAN+rVV10's shifts of the outer atoms, against 18 from diffraction on TiO2, Al2O3, MgO and ZnO: 64% off on average (our mark is 40%), and 12 are too large in size; 16 of 18 have the right sign. This missed our marks. A search with twice the effort, from another seed, found a lower form, by over 0.02 J/m², in 0 of 40 bare films that keep their phase. The largest gain was 0.00 J/m², or 0% of their mean surface energy. The records give the forms so found, but a film with no such start may have missed as much."], "members": [{"member": "at -3% biaxial strain", "note": "A film that we count as having left this phase is 0.14 J/m² lower in r²SCAN+rVV10. Any faces with which it leaves its phase are passed over, so its faces needn't be those that it has at other thicknesses.", "r²SCAN+rVV10": 2.015, "r²SCAN": 1.763, "PBEsol": 1.677, "LDA": 1.949, "one-shot HSE06": 1.673}, {"member": "at -1.5% biaxial strain", "note": "A film that we count as having left this phase is 0.16 J/m² lower in r²SCAN+rVV10. Any faces with which it leaves its phase are passed over, so its faces needn't be those that it has at other thicknesses. It was cut through a plane of cations, which left at least one face grooved or stepped, with its outer plane only partly filled. Its layers here are equal groups of cations in order of their heights as cut, and one may span two planes.", "r²SCAN+rVV10": 2.02, "r²SCAN": 1.748, "PBEsol": 1.606, "LDA": 1.868, "one-shot HSE06": 1.616}, {"member": "at its crystal's own lattice", "note": "A film that we count as having left this phase is 0.16 J/m² lower in r²SCAN+rVV10. Any faces with which it leaves its phase are passed over, so its faces needn't be those that it has at other thicknesses. It was cut through a plane of cations, which left at least one face grooved or stepped, with its outer plane only partly filled. Its layers here are equal groups of cations in order of their heights as cut, and one may span two planes.", "r²SCAN+rVV10": 1.971, "r²SCAN": 1.707, "PBEsol": 1.565, "LDA": 1.812, "one-shot HSE06": 1.574, "PBEsol in Quantum ESPRESSO": 1.584}, {"member": "at +1.5% biaxial strain", "note": "A film that we count as having left this phase is 0.17 J/m² lower in r²SCAN+rVV10. Any faces with which it leaves its phase are passed over, so its faces needn't be those that it has at other thicknesses. It was cut through a plane of cations, which left at least one face grooved or stepped, with its outer plane only partly filled. Its layers here are equal groups of cations in order of their heights as cut, and one may span two planes.", "r²SCAN+rVV10": 1.906, "r²SCAN": 1.651, "PBEsol": 1.508, "LDA": 1.741, "one-shot HSE06": 1.515}, {"member": "at +3% biaxial strain", "note": "A film that we count as having left this phase is 0.20 J/m² lower in r²SCAN+rVV10. Any faces with which it leaves its phase are passed over, so its faces needn't be those that it has at other thicknesses. It was cut through a plane of cations, which left at least one face grooved or stepped, with its outer plane only partly filled. Its layers here are equal groups of cations in order of their heights as cut, and one may span two planes.", "r²SCAN+rVV10": 1.825, "r²SCAN": 1.578, "PBEsol": 1.439, "LDA": 1.66, "one-shot HSE06": 1.442}, {"member": "with its lattice free", "note": "It was cut through a plane of cations, which left at least one face grooved or stepped, with its outer plane only partly filled. Its layers here are equal groups of cations in order of their heights as cut, and one may span two planes. It isn't the lowest form, as even at the crystal's own lattice a film that we count as having left this phase lies 0.15 J/m² lower in r²SCAN+rVV10.", "r²SCAN+rVV10": 1.962, "r²SCAN": 1.7, "PBEsol": 1.557, "LDA": 1.803, "one-shot HSE06": 1.569}], "agreement": {"margin": 0.02, "all methods": {"on_each_member's_sign": {"agree": 6, "disagree": 0}, "on_each_pair's_order": {"agree": 13, "disagree": 0, "too_close_to_tell": 2}}, "r²SCAN against r²SCAN+rVV10": {"on_each_member's_sign": {"agree": 6, "disagree": 0}, "on_each_pair's_order": {"agree": 13, "disagree": 0, "too_close_to_tell": 2}, "mean_difference": -0.259, "mean_absolute_difference_as_percent_of_the_mean_size": 13.3, "mean_absolute_difference_in_changes_between_members_as_percent_of_their_mean_size": 12.8}, "PBEsol against r²SCAN+rVV10": {"on_each_member's_sign": {"agree": 6, "disagree": 0}, "on_each_pair's_order": {"agree": 13, "disagree": 0, "too_close_to_tell": 2}, "mean_difference": -0.391, "mean_absolute_difference_as_percent_of_the_mean_size": 20.1, "mean_absolute_difference_in_changes_between_members_as_percent_of_their_mean_size": 34.1}, "LDA against r²SCAN+rVV10": {"on_each_member's_sign": {"agree": 6, "disagree": 0}, "on_each_pair's_order": {"agree": 13, "disagree": 0, "too_close_to_tell": 2}, "mean_difference": -0.144, "mean_absolute_difference_as_percent_of_the_mean_size": 7.4, "mean_absolute_difference_in_changes_between_members_as_percent_of_their_mean_size": 40.7}, "one-shot HSE06 against r²SCAN+rVV10": {"on_each_member's_sign": {"agree": 6, "disagree": 0}, "on_each_pair's_order": {"agree": 13, "disagree": 0, "too_close_to_tell": 2}, "mean_difference": -0.385, "mean_absolute_difference_as_percent_of_the_mean_size": 19.7, "mean_absolute_difference_in_changes_between_members_as_percent_of_their_mean_size": 27.0}}}, {"quantity": "the film's energy over the compound's usual crystal, in meV per cation", "methods_and_checks": ["Single points, in VASP unless another code is named, on r²SCAN+rVV10 structures that the learned potential PET-MAD searched, at 0 K with static nuclei. One-shot HSE06 is HSE06's energy and levels on r²SCAN+rVV10's orbitals, without self-consistency. r²SCAN+rVV10's bare surface energies, as means over Wulff shapes, against 17 measured on oxides, nearly all by calorimetry on powders: 28% off on average (our mark is 25%), and 7 are too large in size; the changes between them are 79% off (mark 50%), and 37 of 49 go the right way. This missed our marks. The measurements disagree too: monoclinic ZrO2 has 3.45 J/m² by its heat of solution (Radha et al., 2009), and 1.93 by that of adsorbing water (Drazin and Castro, 2015). r²SCAN+rVV10's shifts of the outer atoms, against 18 from diffraction on TiO2, Al2O3, MgO and ZnO: 64% off on average (our mark is 40%), and 12 are too large in size; 16 of 18 have the right sign. This missed our marks. A search with twice the effort, from another seed, found a lower form, by over 0.02 J/m², in 0 of 40 bare films that keep their phase. The largest gain was 0.00 J/m², or 0% of their mean surface energy. The records give the forms so found, but a film with no such start may have missed as much."], "members": [{"member": "at -3% biaxial strain", "note": "A film that we count as having left this phase is 0.14 J/m² lower in r²SCAN+rVV10. Any faces with which it leaves its phase are passed over, so its faces needn't be those that it has at other thicknesses.", "r²SCAN+rVV10": 637.6, "r²SCAN": 602.5, "PBEsol": 551.4, "LDA": 569.2, "one-shot HSE06": 573.5}, {"member": "at -1.5% biaxial strain", "note": "A film that we count as having left this phase is 0.16 J/m² lower in r²SCAN+rVV10. Any faces with which it leaves its phase are passed over, so its faces needn't be those that it has at other thicknesses. It was cut through a plane of cations, which left at least one face grooved or stepped, with its outer plane only partly filled. Its layers here are equal groups of cations in order of their heights as cut, and one may span two planes.", "r²SCAN+rVV10": 584.4, "r²SCAN": 536.1, "PBEsol": 485.6, "LDA": 521.6, "one-shot HSE06": 504.3}, {"member": "at its crystal's own lattice", "note": "A film that we count as having left this phase is 0.16 J/m² lower in r²SCAN+rVV10. Any faces with which it leaves its phase are passed over, so its faces needn't be those that it has at other thicknesses. It was cut through a plane of cations, which left at least one face grooved or stepped, with its outer plane only partly filled. Its layers here are equal groups of cations in order of their heights as cut, and one may span two planes.", "r²SCAN+rVV10": 564.2, "r²SCAN": 510.3, "PBEsol": 472.4, "LDA": 525.9, "one-shot HSE06": 488.2}, {"member": "at +1.5% biaxial strain", "note": "A film that we count as having left this phase is 0.17 J/m² lower in r²SCAN+rVV10. Any faces with which it leaves its phase are passed over, so its faces needn't be those that it has at other thicknesses. It was cut through a plane of cations, which left at least one face grooved or stepped, with its outer plane only partly filled. Its layers here are equal groups of cations in order of their heights as cut, and one may span two planes.", "r²SCAN+rVV10": 584.4, "r²SCAN": 525.0, "PBEsol": 497.0, "LDA": 568.1, "one-shot HSE06": 512.3}, {"member": "at +3% biaxial strain", "note": "A film that we count as having left this phase is 0.20 J/m² lower in r²SCAN+rVV10. Any faces with which it leaves its phase are passed over, so its faces needn't be those that it has at other thicknesses. It was cut through a plane of cations, which left at least one face grooved or stepped, with its outer plane only partly filled. Its layers here are equal groups of cations in order of their heights as cut, and one may span two planes.", "r²SCAN+rVV10": 641.1, "r²SCAN": 576.3, "PBEsol": 556.9, "LDA": 646.5, "one-shot HSE06": 573.8}, {"member": "with its lattice free", "note": "It was cut through a plane of cations, which left at least one face grooved or stepped, with its outer plane only partly filled. Its layers here are equal groups of cations in order of their heights as cut, and one may span two planes. It isn't the lowest form, as even at the crystal's own lattice a film that we count as having left this phase lies 0.15 J/m² lower in r²SCAN+rVV10.", "r²SCAN+rVV10": 561.8, "r²SCAN": 508.4, "PBEsol": 470.2, "LDA": 523.5, "one-shot HSE06": 486.8}], "agreement": {"margin": 3.0, "all methods": {"on_each_member's_sign": {"agree": 6, "disagree": 0}, "on_each_pair's_order": {"agree": 9, "disagree": 3, "too_close_to_tell": 3}}, "r²SCAN against r²SCAN+rVV10": {"on_each_member's_sign": {"agree": 6, "disagree": 0}, "on_each_pair's_order": {"agree": 12, "disagree": 1, "too_close_to_tell": 2}, "mean_difference": -52.5, "mean_absolute_difference_as_percent_of_the_mean_size": 8.8, "mean_absolute_difference_in_changes_between_members_as_percent_of_their_mean_size": 29.6}, "PBEsol against r²SCAN+rVV10": {"on_each_member's_sign": {"agree": 6, "disagree": 0}, "on_each_pair's_order": {"agree": 13, "disagree": 0, "too_close_to_tell": 2}, "mean_difference": -90.0, "mean_absolute_difference_as_percent_of_the_mean_size": 15.1, "mean_absolute_difference_in_changes_between_members_as_percent_of_their_mean_size": 15.2}, "LDA against r²SCAN+rVV10": {"on_each_member's_sign": {"agree": 6, "disagree": 0}, "on_each_pair's_order": {"agree": 10, "disagree": 1, "too_close_to_tell": 4}, "mean_difference": -36.4, "mean_absolute_difference_as_percent_of_the_mean_size": 6.4, "mean_absolute_difference_in_changes_between_members_as_percent_of_their_mean_size": 82.5}, "one-shot HSE06 against r²SCAN+rVV10": {"on_each_member's_sign": {"agree": 6, "disagree": 0}, "on_each_pair's_order": {"agree": 12, "disagree": 0, "too_close_to_tell": 3}, "mean_difference": -72.4, "mean_absolute_difference_as_percent_of_the_mean_size": 12.2, "mean_absolute_difference_in_changes_between_members_as_percent_of_their_mean_size": 17.7}}}, {"quantity": "the film's gap, in eV", "methods_and_checks": ["Single points, in VASP unless another code is named, on r²SCAN+rVV10 structures that the learned potential PET-MAD searched, at 0 K with static nuclei. One-shot HSE06 is HSE06's energy and levels on r²SCAN+rVV10's orbitals, without self-consistency. The crystals' ionisation energies in HSE06, one-shot or self-consistent, against 9 from photoemission on oxides and GaN: 7% off on average (our mark is 10%), and 3 are too large in size; the changes between them are 71% off (mark 50%), and 24 of 27 go the right way. This missed our marks. A search with twice the effort, from another seed, found a lower form, by over 0.02 J/m², in 0 of 40 bare films that keep their phase. The largest gain was 0.00 J/m², or 0% of their mean surface energy. The records give the forms so found, but a film with no such start may have missed as much. One-shot gaps are wider than self-consistent ones by 10% in TiO2, 32% in CeO2, and within 5% of them in our other compounds that had both."], "members": [{"member": "at -3% biaxial strain", "note": "A film that we count as having left this phase is 0.14 J/m² lower in r²SCAN+rVV10. Any faces with which it leaves its phase are passed over, so its faces needn't be those that it has at other thicknesses.", "r²SCAN+rVV10": 3.72, "one-shot HSE06": 4.94}, {"member": "at -1.5% biaxial strain", "note": "A film that we count as having left this phase is 0.16 J/m² lower in r²SCAN+rVV10. Any faces with which it leaves its phase are passed over, so its faces needn't be those that it has at other thicknesses. It was cut through a plane of cations, which left at least one face grooved or stepped, with its outer plane only partly filled. Its layers here are equal groups of cations in order of their heights as cut, and one may span two planes.", "r²SCAN+rVV10": 3.8, "one-shot HSE06": 4.98}, {"member": "at its crystal's own lattice", "note": "A film that we count as having left this phase is 0.16 J/m² lower in r²SCAN+rVV10. Any faces with which it leaves its phase are passed over, so its faces needn't be those that it has at other thicknesses. It was cut through a plane of cations, which left at least one face grooved or stepped, with its outer plane only partly filled. Its layers here are equal groups of cations in order of their heights as cut, and one may span two planes.", "r²SCAN+rVV10": 3.77, "one-shot HSE06": 4.94}, {"member": "at +1.5% biaxial strain", "note": "A film that we count as having left this phase is 0.17 J/m² lower in r²SCAN+rVV10. Any faces with which it leaves its phase are passed over, so its faces needn't be those that it has at other thicknesses. It was cut through a plane of cations, which left at least one face grooved or stepped, with its outer plane only partly filled. Its layers here are equal groups of cations in order of their heights as cut, and one may span two planes.", "r²SCAN+rVV10": 3.72, "one-shot HSE06": 4.89}, {"member": "at +3% biaxial strain", "note": "A film that we count as having left this phase is 0.20 J/m² lower in r²SCAN+rVV10. Any faces with which it leaves its phase are passed over, so its faces needn't be those that it has at other thicknesses. It was cut through a plane of cations, which left at least one face grooved or stepped, with its outer plane only partly filled. Its layers here are equal groups of cations in order of their heights as cut, and one may span two planes.", "r²SCAN+rVV10": 3.68, "one-shot HSE06": 4.86}, {"member": "with its lattice free", "note": "It was cut through a plane of cations, which left at least one face grooved or stepped, with its outer plane only partly filled. Its layers here are equal groups of cations in order of their heights as cut, and one may span two planes. It isn't the lowest form, as even at the crystal's own lattice a film that we count as having left this phase lies 0.15 J/m² lower in r²SCAN+rVV10.", "r²SCAN+rVV10": 3.77, "one-shot HSE06": 4.93}], "agreement": {"margin": 0.05, "one-shot HSE06 against r²SCAN+rVV10": {"on_each_member's_sign": {"agree": 6, "disagree": 0}, "on_each_pair's_order": {"agree": 4, "disagree": 0, "too_close_to_tell": 11}, "mean_difference": 1.18, "mean_absolute_difference_as_percent_of_the_mean_size": 31.5, "mean_absolute_difference_in_changes_between_members_as_percent_of_their_mean_size": 42.5}}}, {"quantity": "the crystal's ionisation energy through the film's faces, as their mean, in eV", "methods_and_checks": ["Single points, in VASP unless another code is named, on r²SCAN+rVV10 structures that the learned potential PET-MAD searched, at 0 K with static nuclei. One-shot HSE06 is HSE06's energy and levels on r²SCAN+rVV10's orbitals, without self-consistency. The crystals' ionisation energies in HSE06, one-shot or self-consistent, against 9 from photoemission on oxides and GaN: 7% off on average (our mark is 10%), and 3 are too large in size; the changes between them are 71% off (mark 50%), and 24 of 27 go the right way. This missed our marks. A search with twice the effort, from another seed, found a lower form, by over 0.02 J/m², in 0 of 40 bare films that keep their phase. The largest gain was 0.00 J/m², or 0% of their mean surface energy. The records give the forms so found, but a film with no such start may have missed as much. One-shot gaps are wider than self-consistent ones by 10% in TiO2, 32% in CeO2, and within 5% of them in our other compounds that had both."], "members": [{"member": "at -3% biaxial strain", "note": "A film that we count as having left this phase is 0.14 J/m² lower in r²SCAN+rVV10. Any faces with which it leaves its phase are passed over, so its faces needn't be those that it has at other thicknesses.", "r²SCAN+rVV10": 7.08, "one-shot HSE06": 7.85}, {"member": "at -1.5% biaxial strain", "note": "A film that we count as having left this phase is 0.16 J/m² lower in r²SCAN+rVV10. Any faces with which it leaves its phase are passed over, so its faces needn't be those that it has at other thicknesses. It was cut through a plane of cations, which left at least one face grooved or stepped, with its outer plane only partly filled. Its layers here are equal groups of cations in order of their heights as cut, and one may span two planes.", "r²SCAN+rVV10": 7.57, "one-shot HSE06": 8.34}, {"member": "at its crystal's own lattice", "note": "A film that we count as having left this phase is 0.16 J/m² lower in r²SCAN+rVV10. Any faces with which it leaves its phase are passed over, so its faces needn't be those that it has at other thicknesses. It was cut through a plane of cations, which left at least one face grooved or stepped, with its outer plane only partly filled. Its layers here are equal groups of cations in order of their heights as cut, and one may span two planes.", "r²SCAN+rVV10": 7.69, "one-shot HSE06": 8.44}, {"member": "at +1.5% biaxial strain", "note": "A film that we count as having left this phase is 0.17 J/m² lower in r²SCAN+rVV10. Any faces with which it leaves its phase are passed over, so its faces needn't be those that it has at other thicknesses. It was cut through a plane of cations, which left at least one face grooved or stepped, with its outer plane only partly filled. Its layers here are equal groups of cations in order of their heights as cut, and one may span two planes.", "r²SCAN+rVV10": 7.7, "one-shot HSE06": 8.45}, {"member": "at +3% biaxial strain", "note": "A film that we count as having left this phase is 0.20 J/m² lower in r²SCAN+rVV10. Any faces with which it leaves its phase are passed over, so its faces needn't be those that it has at other thicknesses. It was cut through a plane of cations, which left at least one face grooved or stepped, with its outer plane only partly filled. Its layers here are equal groups of cations in order of their heights as cut, and one may span two planes.", "r²SCAN+rVV10": 7.67, "one-shot HSE06": 8.41}, {"member": "with its lattice free", "note": "It was cut through a plane of cations, which left at least one face grooved or stepped, with its outer plane only partly filled. Its layers here are equal groups of cations in order of their heights as cut, and one may span two planes. It isn't the lowest form, as even at the crystal's own lattice a film that we count as having left this phase lies 0.15 J/m² lower in r²SCAN+rVV10.", "r²SCAN+rVV10": 7.68, "one-shot HSE06": 8.43}], "agreement": {"margin": 0.05, "one-shot HSE06 against r²SCAN+rVV10": {"on_each_member's_sign": {"agree": 6, "disagree": 0}, "on_each_pair's_order": {"agree": 9, "disagree": 0, "too_close_to_tell": 6}, "mean_difference": 0.755, "mean_absolute_difference_as_percent_of_the_mean_size": 10.0, "mean_absolute_difference_in_changes_between_members_as_percent_of_their_mean_size": 6.1}}}, {"quantity": "the mean surface stress, in N/m", "methods_and_checks": ["Single points, in VASP unless another code is named, on r²SCAN+rVV10 structures that the learned potential PET-MAD searched, at 0 K with static nuclei. One-shot HSE06 is HSE06's energy and levels on r²SCAN+rVV10's orbitals, without self-consistency. It hasn't been checked against measurements. A search with twice the effort, from another seed, found a lower form, by over 0.02 J/m², in 0 of 40 bare films that keep their phase. The largest gain was 0.00 J/m², or 0% of their mean surface energy. The records give the forms so found, but a film with no such start may have missed as much."], "members": [{"member": "at -3% biaxial strain", "note": "A film that we count as having left this phase is 0.14 J/m² lower in r²SCAN+rVV10. Any faces with which it leaves its phase are passed over, so its faces needn't be those that it has at other thicknesses.", "r²SCAN+rVV10": 3.36}, {"member": "at -1.5% biaxial strain", "note": "A film that we count as having left this phase is 0.16 J/m² lower in r²SCAN+rVV10. Any faces with which it leaves its phase are passed over, so its faces needn't be those that it has at other thicknesses. It was cut through a plane of cations, which left at least one face grooved or stepped, with its outer plane only partly filled. Its layers here are equal groups of cations in order of their heights as cut, and one may span two planes.", "r²SCAN+rVV10": 0.76}, {"member": "at its crystal's own lattice", "note": "A film that we count as having left this phase is 0.16 J/m² lower in r²SCAN+rVV10. Any faces with which it leaves its phase are passed over, so its faces needn't be those that it has at other thicknesses. It was cut through a plane of cations, which left at least one face grooved or stepped, with its outer plane only partly filled. Its layers here are equal groups of cations in order of their heights as cut, and one may span two planes.", "r²SCAN+rVV10": 0.07}, {"member": "at +1.5% biaxial strain", "note": "A film that we count as having left this phase is 0.17 J/m² lower in r²SCAN+rVV10. Any faces with which it leaves its phase are passed over, so its faces needn't be those that it has at other thicknesses. It was cut through a plane of cations, which left at least one face grooved or stepped, with its outer plane only partly filled. Its layers here are equal groups of cations in order of their heights as cut, and one may span two planes.", "r²SCAN+rVV10": -0.58}, {"member": "at +3% biaxial strain", "note": "A film that we count as having left this phase is 0.20 J/m² lower in r²SCAN+rVV10. Any faces with which it leaves its phase are passed over, so its faces needn't be those that it has at other thicknesses. It was cut through a plane of cations, which left at least one face grooved or stepped, with its outer plane only partly filled. Its layers here are equal groups of cations in order of their heights as cut, and one may span two planes.", "r²SCAN+rVV10": -1.11}]}]}